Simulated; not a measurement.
{"formula": "Ba2MgZn7", "space_group": "P-4m2", "property": "relaxed structure and formation energy", "method": {"name": "r²SCAN", "program": "dft", "known_error": "On alloys and other crystals with few anions or none in our tests, it missed measured formation enthalpies by 0.05 eV per atom and volumes by 1.5% on average. Its competing phases and elements may have used any of our builds. Put on one zero, their energies agreed within 0.13 meV per atom in nine of ten, but about one magnetic run in fifty ended in another state."}, "notes": ["A learned potential took the relaxation's first steps, and DFT finished it. No distortion of lower symmetry was looked for, except any that an order of spins or orbitals brings, so the crystal may be unstable against one.", "The hull is built from a list of measured and predicted phases of these elements, in the same method. Most of those were relaxed by a learned potential and then loosely by DFT, which in a few left the potential's cell as it was.", "The states at the Fermi level are averaged over about 0.1 eV.", "A label such as Zn1 counts that element's sites, in the structure's order.", "The formation energy is relative to bcc Ba, hcp Mg and hcp Zn.", "Our list of phases has no other structure of this formula, so none was compared."], "structure": {"cell": {"a": 4.458, "c": 11.511}, "sites": [["Ba", "2g", 0, 0.5, 0.2621], ["Mg", "1a", 0, 0, 0], ["Zn", "1b", 0.5, 0.5, 0], ["Zn", "1c", 0.5, 0.5, 0.5], ["Zn", "1d", 0, 0, 0.5], ["Zn", "2g", 0, 0.5, 0.6145], ["Zn", "2g", 0, 0.5, 0.8624]], "relaxed_in": "r²SCAN", "before_relaxation": {"source": "a calculated one from the Alexandria database", "space_group": "P-4m2", "cell": {"a": 4.548, "c": 11.39}, "sites": [["Ba", "2g", 0, 0.5, 0.2629], ["Mg", "1a", 0, 0, 0], ["Zn", "1b", 0.5, 0.5, 0], ["Zn", "1c", 0.5, 0.5, 0.5], ["Zn", "1d", 0, 0, 0.5], ["Zn", "2g", 0, 0.5, 0.6169], ["Zn", "2g", 0, 0.5, 0.8583]]}}, "values": {"formation_energy_eV_per_atom": -0.172, "energy_above_hull_meV_per_atom": 62, "cohesive_energy_eV_per_atom": 1.78, "band_gap_eV": 0.0, "states_at_fermi_level_per_eV_per_atom": 0.77, "unenhanced_sommerfeld_coefficient_mJ_per_K2_per_mol_of_atoms": 1.81, "density_g_per_cm3": 5.49, "volume_Å3_per_atom": 22.88, "magnetic_order": "none", "dimensions_of_bonding": 3, "is_polar": false, "nearest_neighbours_Å": {"Zn–Zn": 2.59, "Mg–Zn": 2.73, "Ba–Zn": 3.46}, "neighbours": {"Ba": "14 Zn (8 at 3.46, 4 at 3.53 and 2 at 3.75 Å) and 2 Mg at 3.75 Å", "Mg": "8 Zn (4 at 2.73 and 4 at 3.15 Å) and 4 Ba at 3.75 Å [distorted cuboctahedron]", "Zn1": "4 Zn at 2.73 Å, 4 Mg at 3.15 Å and 4 Ba at 3.75 Å [distorted cuboctahedron]", "Zn2 and Zn3": "8 Zn (4 at 2.59 and 4 at 3.15 Å) and 4 Ba at 3.53 Å", "Zn4": "5 Zn (4 at 2.59 and 1 at 2.85 Å) and 4 Ba at 3.46 Å", "Zn5": "2 Mg at 2.73 Å, 3 Zn (2 at 2.73 and 1 at 2.85 Å) and 4 Ba at 3.46 Å"}, "lowest_mixture_of_other_formulas": [{"formula": "BaZn5", "space_group": "Cmcm", "share_of_atoms": 0.814, "formation_energy_eV_per_atom": -0.26, "structure_is_from": "the Materials Project"}, {"formula": "BaMg2", "space_group": "P6_3/mmc", "share_of_atoms": 0.15, "formation_energy_eV_per_atom": -0.097, "structure_is_from": "the Materials Project"}, {"formula": "Ba2Zn3", "space_group": "Immm", "share_of_atoms": 0.036, "formation_energy_eV_per_atom": -0.215, "structure_is_from": "Alexandria"}], "energy_above_that_mixture_meV_per_atom": 62}, "notes_on_the_results": {"notes": ["No lower state came from starting with parallel spins."]}, "run_times": {"relaxation_and_ground_state": ["The learned potential PET-MAD, first guess at the structure, which DFT may not use (10 atoms): 12 s on 4 vCPUs (Intel Xeon).", "r²SCAN single point, 5 runs (10 atoms): from 12 s (128 k-points, light settings) to 31 s (75 k-points, spin-polarised) on 4 vCPUs (AMD EPYC), summing to 1.9 min.", "r²SCAN relaxation, 3 runs (10 atoms): from 11 s (196 k-points, 5 steps) to 19 s (384 k-points, 6 steps) on 16 vCPUs (AMD EPYC), summing to 47 s.", "r²SCAN single point with band energies (10 atoms, 196 k-points, bands at 121 k-points): 15 s on 16 vCPUs (AMD EPYC).", "Together these used 25 vCPU-minutes."]}}